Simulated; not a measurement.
{"formula": "Ba2Ni2Ge", "space_group": "R-3m", "property": "one free layer's structure and bands, and the energy to peel it off the crystal", "method": {"name": "r²SCAN+rVV10", "program": "dft", "known_error": "Layers with moments or a Hubbard U are all but untested against measurement, and in our tests of r²SCAN+rVV10 on others its exfoliation energies lay within the wide scatter of measurements for three crystals and 35% under the one measurement for a fourth, and of gapless layers only graphene has been compared, whose work function it put 0.3 eV too low."}, "notes": ["The layer's values leave out spin–orbit coupling.", "The free layer keeps the order of spins that it has within the crystal, and no other was tried.", "r²SCAN can give a metal moments that the real one lacks, so the layer's may be false, and so may the bands that it has with them.", "The layer was relaxed with about 14 Å of vacuum between its images, keeping its symmetry, and wasn't tested for distortions or unstable vibrations. Its cell is converged to about 0.3% by its stress, with any steps made between relaxations in fixed cells.", "The space group and the ground state are the bulk crystal's, as are the sizes of the errors in the later notes, though their warnings about the method hold for the layer too.", "The remaining notes are on the crystal's structure and ground state.", "r²SCAN+rVV10 can give a metal moments that are too large, or that the real one lacks, and can choose the wrong order."], "caution": "Some of these results are doubtful; see the notes after them.", "values": {"exfoliation_energy_meV_per_Å2": 49.1, "exfoliation_energy_meV_per_atom": 146, "layer_band_gap_eV": 0.0, "layer_states_at_fermi_level_per_eV_per_atom": 0.76, "layer_work_function_eV": 2.93, "layer_magnetic_order": "ferromagnetic", "layer_net_moment_μB_per_formula_unit": 1.01, "layer_thickness_between_outermost_nuclei_Å": 5.11, "layer_strain_when_freed_percent": 0.5, "layer_spacing_in_the_crystal_Å": 9.2, "shortest_contact_between_layers_Å": 3.99}, "structure": {"free_layer": {"layer_group_in_its_standard_setting": "p-3m1", "cell": {"a": 4.157, "b": 4.157, "gamma": 120.0}, "columns": ["element", "x", "y", "height_Å", "moment_within_its_sphere_μB"], "atoms": [["Ba", 0.6667, 0.3333, -2.557, 0.03], ["Ba", 0.3333, 0.6667, 2.557, 0.03], ["Ni", 0.3333, 0.6667, -0.429, 0.17], ["Ni", 0.6667, 0.3333, 0.429, 0.17], ["Ge", 0.0, 0.0, 0.0, 0.02]], "relaxed_in": "r²SCAN+rVV10"}, "bulk_crystal": {"cell": {"a": 4.138, "c": 27.609}, "sites": [["Ba", "6c", 0, 0, 0.4277], ["Ni", "6c", 0, 0, 0.3185], ["Ge", "3a", 0, 0, 0]], "relaxed_in": "r²SCAN+rVV10", "starting_structure": "a calculated one from the Alexandria database"}}, "ground_state": {"method": "r²SCAN+rVV10", "program": "dft", "energy_above_hull_meV_per_atom": 95, "magnetic_order": "ferromagnetic", "kind_of_order_is_decided_in_this_method": false}, "notes_on_the_results": {"notes": ["Those differ slightly, which adds to the error of any difference between the runs, and can by itself fail a check.", "The shortest contact between the crystal's layers is Ba–Ba, which may be partly a chemical bond, unlike those in the van der Waals crystals of our tests.", "The remaining notes are on the crystal's structure and ground state.", "The magnetic order is undecided, since a rougher run with opposed spins, which are slight within the atomic spheres, ended near or below parallel spins and wasn't followed up."]}, "run_times": {"this_property": ["r²SCAN+rVV10 single point, 10 runs (5 atoms, 1,568 k-points, spin-polarised): 13 to 57 s each on 16 vCPUs (AMD EPYC), summing to 5.0 min.", "r²SCAN+rVV10 single point, 3 runs (5 atoms, spin-polarised, cell with vacuum): from 51 s (196 k-points) to 3.2 min (169 k-points) on 4 vCPUs (AMD EPYC), summing to 6.0 min.", "r²SCAN+rVV10 relaxation in a fixed cell, 4 runs (5 atoms, 196 k-points, spin-polarised, cell with vacuum): from 64 s (3 steps) to 2.1 min (5 steps) on 16 vCPUs (AMD EPYC), summing to 5.8 min.", "r²SCAN+rVV10 single point with band energies (5 atoms, 169 k-points, bands at 115 k-points, spin-polarised, cell with vacuum): 2.4 min on 16 vCPUs (AMD EPYC).", "Together these used 3.9 vCPU-hours."]}}